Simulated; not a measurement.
{"formula": "ScRuGa3", "space_group": "Pm-3m", "property": "relaxed structure and formation energy", "method": {"name": "r²SCAN", "program": "dft", "known_error": "On alloys and other crystals with few anions or none in our tests, it missed measured formation enthalpies by 0.05 eV per atom and volumes by 1.5% on average. Its competing phases and elements may have used any of our builds. Put on one zero, their energies agreed within 0.13 meV per atom in nine of ten, but about one magnetic run in fifty ended in another state."}, "notes": ["A learned potential took the relaxation's first steps, and DFT finished it. No distortion of lower symmetry was looked for, except any that an order of spins or orbitals brings, so the crystal may be unstable against one.", "The hull is built from a list of measured and predicted phases of these elements, in the same method. Most of those were relaxed by a learned potential and then loosely by DFT, which in a few left the potential's cell as it was.", "In our tests the cohesive energies of 22 transition metals missed by 0.4 eV per atom on average, and a compound carries its elements' errors in proportion.", "The states at the Fermi level are averaged over about 0.1 eV.", "A label such as Ga1 counts that element's sites, in the structure's order.", "The formation energy is relative to hcp Sc (ferromagnetic in r²SCAN, unlike the real metal; the moments lower that metal by about 40 meV per Sc atom), hcp Ru and α-Ga.", "Our list of phases has no other structure of this formula, so none was compared."], "values": {"formation_energy_eV_per_atom": -0.614, "energy_above_hull_meV_per_atom": 0, "cohesive_energy_eV_per_atom": 4.38, "band_gap_eV": 0.0, "states_at_fermi_level_per_eV_per_atom": 0.26, "unenhanced_sommerfeld_coefficient_mJ_per_K2_per_mol_of_atoms": 0.61, "density_g_per_cm3": 7.37, "volume_Å3_per_atom": 16.01, "magnetic_order": "none", "dimensions_of_bonding": 3, "is_polar": false, "nearest_neighbours_Å": {"Ru–Ga": 2.6, "Ga–Ga": 2.72, "Sc–Ga": 2.82}, "neighbours": {"Sc": "10 Ga (8 at 2.82 and 2 at 3.11 Å) and 4 Ru at 3.11 Å", "Ru": "8 Ga at 2.60 Å and 4 Sc at 3.11 Å [cuboctahedron]", "Ga1": "8 Ga at 3.03 Å and 6 Sc at 3.11 Å", "Ga2": "3 Ru at 2.60 Å, 4 Ga (3 at 2.72 and 1 at 3.03 Å) and 3 Sc at 2.82 Å"}, "lowest_mixture_of_other_formulas": [{"formula": "Sc2RuGa3", "space_group": "P6_3/mmc", "share_of_atoms": 0.6, "formation_energy_eV_per_atom": -0.709, "structure_is_by_analogy": true}, {"formula": "RuGa3", "space_group": "P4_2/mnm", "share_of_atoms": 0.4, "formation_energy_eV_per_atom": -0.398, "structure_is_from": "the Materials Project"}], "energy_above_that_mixture_meV_per_atom": -29}, "structure": {"cell": {"a": 6.216}, "sites": [["Sc", "3c", 0, 0.5, 0.5], ["Ru", "3d", 0.5, 0, 0], ["Ga", "1b", 0.5, 0.5, 0.5], ["Ga", "8g", 0.2186, 0.2186, 0.2186]], "relaxed_in": "r²SCAN", "before_relaxation": {"source": "a calculated one, made by putting other elements into a structure from the Materials Project or the Crystallography Open Database and relaxing it with the learned potential PET-OMat", "space_group": "Pm-3m", "cell": {"a": 6.277}, "sites": [["Sc", "3c", 0, 0.5, 0.5], ["Ru", "3d", 0.5, 0, 0], ["Ga", "1b", 0.5, 0.5, 0.5], ["Ga", "8g", 0.219, 0.219, 0.219]]}}, "notes_on_the_results": {"notes": ["The relaxed crystal is itself among the listed phases, one built by analogy with a form of YRuGa₃.", "No lower state came from starting with parallel or opposed spins.", "Its electrons could fill whole bands, but these overlap the next by at least 1.33 eV."]}, "run_times": {"relaxation_and_ground_state": ["The learned potential PET-MAD, first guess at the structure, which DFT may not use (15 atoms): 8 s on 4 vCPUs (Intel Xeon).", "r²SCAN single point, 7 runs (15 atoms): from 9 s (128 k-points, light settings) to 20 s (128 k-points, spin-polarised, light settings) on 4 vCPUs (AMD EPYC), summing to 1.7 min.", "r²SCAN single point, 2 runs (30 atoms, spin-polarised, light settings): 16 s (4×4×4 k-mesh) and 23 s (64 k-points) on 16 vCPUs (AMD EPYC).", "r²SCAN relaxation (15 atoms, 256 k-points, 5 steps): 8 s on 16 vCPUs (AMD EPYC).", "r²SCAN single point with band energies (15 atoms, 256 k-points, bands at 44 k-points): 21 s on 4 vCPUs (AMD EPYC).", "Together these used 21 vCPU-minutes."]}}